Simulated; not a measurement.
{"formula": "Li2HgCl4", "space_group": "P-42m", "property": "electric field gradients and quadrupole couplings", "method": {"name": "r²SCAN+rVV10", "program": "dft", "known_error": "These runs use's own PAW data, which differ from the ground state's."}, "notes": ["The gradients are for atoms at rest. Vzz is the tensor's principal value of largest size. A coupling is the size of eQVzz/h, for the isotope's tabulated quadrupole moment Q (Stone, IAEA, INDC(NDS)-0833, 2021).", "Spin–orbit coupling is left out, which can move the gradients at and beside Hg. In our tests it moved some heavy elements' by next to nothing, and Bi's in Bi₂Se₃ by over half.", "We haven't compared a gradient at Hg with measurement, so the known error doesn't cover it.", "The remaining notes are on the crystal's structure and ground state.", "The gap of a halide in r²SCAN+rVV10 is typically 25 to 35% too narrow, by our tests."], "structure": {"cell": {"a": 5.455, "c": 5.597}, "sites": [["Li", "2e", 0.5, 0, 0], ["Hg", "1b", 0.5, 0.5, 0.5], ["Cl", "4n", 0.2351, 0.2351, 0.2381]], "relaxed_in": "r²SCAN+rVV10", "starting_structure": "a calculated one from the Alexandria database"}, "values": {"sites": {"Li": {"Vzz_1e21_V_per_m2": -0.008, "asymmetry": 0.63, "isotope": "7Li", "quadrupole_coupling_size_MHz": 0.0076, "highest_NQR_line_MHz": 0.004}, "Hg": {"Vzz_1e21_V_per_m2": -2.58, "asymmetry": 0.0, "Vzz_axis": "along c", "isotope": "201Hg", "quadrupole_coupling_size_MHz": 24.1, "highest_NQR_line_MHz": 12.0}, "Cl": {"Vzz_1e21_V_per_m2": 12.6, "asymmetry": 0.34, "isotope": "35Cl", "quadrupole_coupling_size_MHz": 24.8, "highest_NQR_line_MHz": 12.7}}}, "ground_state": {"method": "r²SCAN+rVV10", "program": "dft", "energy_above_hull_meV_per_atom": 55, "magnetic_order": "none"}, "notes_on_the_results": {"notes": ["The remaining notes are on the crystal's structure and ground state.", "Another structure of this formula, one built by analogy with a form of Li₂ZnCl₄, in space group Fd-3m, lies 31 meV per atom below the crystal."]}, "run_times": {"this_property": ["r²SCAN+rVV10 single point with electric field gradients (7 atoms, 250 k-points): 15 s on 4 vCPUs (Intel Xeon)."]}}